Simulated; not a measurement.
{"formula": "LiCdWF8", "space_group": "I-4", "property": "magnetic ordering temperature, exchange couplings and magnons", "method": {"name": "r²SCAN+U (U = 3 eV on W) fit to collinear orders' energies, with a classical Monte Carlo", "program": "The DFT code and UppASD 6.0.2", "known_error": "On oxides and fluorides with a U it was mostly too low, and came within a quarter of the measured ordering temperature for 7 of 9 in our first test but only 1 of 11 in a second, where it gave 0.1 to 2 times the measured one, and it was far too high for a ferromagnetic iodide."}, "notes": ["These values belong to the calculated collinear order, which may well not be the real one, and another order would have others.", "The couplings are from the energies of collinear orders, with the relaxed crystal held. 6 runs were made, in cells of up to 22 atoms. The k-meshes have 40 to 75 points.", "The model leaves out anisotropy, which can hold a collinear order against a small gain.", "The Curie–Weiss temperature is much rougher than an ordering temperature, and can have the wrong sign where couplings compete.", "A coupling's neighbours are the number of such pairs that an atom of its first site has, on average.", "With the same couplings, quantum spins S would have mean-field and Curie–Weiss temperatures (S + 1)/S times as large as these classical ones.", "With a U the couplings and magnons may still be too strong. Classical spins order too low, which can hide that in the temperature.", "The values leave out spin–orbit coupling.", "The remaining notes are on the crystal's structure and ground state.", "The gap in r²SCAN+U may be too narrow, but a U on Mo or W can also open a gap in a crystal that is really a metal.", "The magnetic orders were compared without spin–orbit coupling, which is strong on W, and can change which is lowest.", "r²SCAN+U can choose the wrong magnetic order, or give one to a crystal that really has none.", "A U can give moments to a compound with one d electron that really has none, as it does the metal SrVO₃, and VO₂, whose ions really pair."], "caution": "Some of these results are doubtful; see the notes after them.", "values": {"curie_temperature_K": null, "mean_field_temperature_K": null, "curie_weiss_temperature_K": -1.4, "model_keeps_the_order": false, "magnon_bandwidth_meV": null, "mean_spins_with_what_they_induce_μB": {"W": 1.0}, "chief_couplings": [{"pair": "W–W", "distance_Å": 5.07, "neighbours": 4, "J_meV": -0.04}, {"pair": "W–W", "distance_Å": 6.24, "neighbours": 8, "J_meV": -0.02}, {"pair": "W–W", "distance_Å": 7.17, "neighbours": 4, "J_meV": 0.0}]}, "structure": {"cell": {"a": 5.069, "c": 10.22}, "sites": [["Li", "2a", 0, 0, 0], ["Cd", "2c", 0, 0.5, 0.25], ["W", "2b", 0, 0, 0.5], ["F", "8g", 0.1416, 0.1922, 0.652], ["F", "8g", 0.189, 0.7144, 0.0698]], "relaxed_in": "r²SCAN+U (U = 3 eV on W)", "starting_structure": "a calculated one, made by putting other elements into a structure from the Materials Project or the Crystallography Open Database and relaxing it with the learned potential PET-OMat"}, "ground_state": {"method": "r²SCAN+U", "program": "dft", "energy_above_hull_meV_per_atom": 19, "magnetic_order": "ferromagnetic", "kind_of_order_is_decided_in_this_method": false}, "notes_on_the_results": {"notes": ["They are fitted to E = −Σ J e·e over pairs of unit vectors, so a positive J favours parallel spins. There are 3 couplings, out to 7.2 Å, which take in those of longer bonds. They have as many terms as there are energies, so nothing tests the fit. One of the orders lies 0.26 meV per spin below the calculated order.", "All of one atom's couplings add up to: W −0.35 meV.", "Cooled in UppASD, the model ends in a spiral or canted state, 0.26 meV per spin below this order. In that state the W–W pairs at 5.07 Å that are parallel in this order have a mean cosine of −1.00, and the W–W pairs at 6.24 Å that are parallel in this order have a mean cosine of 0.00.", "In a classical Monte Carlo (UppASD) the cooled state orders at 0.25 K, against 0.62 K in mean field. Since that state isn't the collinear order that was calculated, neither of its temperatures is given as a value. In one direction its order has next to no stiffness, since its layers or chains are hardly coupled or since couplings cancel, and a lone layer or chain of such spins never quite orders. So the Monte Carlo's figure is only an estimate: the temperature at which the order spreads across the finite sample that was simulated, or across one of its layers. Whether and where the real crystal orders would depend on its anisotropy and on quantum fluctuations, which are left out.", "The remaining notes are on the crystal's structure and ground state.", "The magnetic order is undecided, since the lowest states are too close to rank with confidence.", "The gap depends on the order: in r²SCAN+U and on the same k-points, another state, with opposed spins and no net moment, has a gap that is 0.12 eV wider."]}, "run_times": {"this_property": ["r²SCAN+U single point, 2 runs (22 atoms, 40 k-points, spin-polarised): 16 to 19 s each on 16 vCPUs (Intel Xeon).", "r²SCAN+U single point, 4 runs (22 atoms, spin-polarised): from 19 s (75 k-points) to 45 s (45 k-points) on 4 vCPUs, summing to 2.3 min.", "UppASD, classical Heisenberg Monte Carlo temperature scan with the model's ground state (1 spin and 8 couplings per cell, supercells of some thousands of spins): 34 s on 16 vCPUs (AMD EPYC).", "Together these used 28 vCPU-minutes."]}}